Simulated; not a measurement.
{"formula": "YSc5Zn4", "space_group": "P4/mmm", "property": "optical response and colour of a metal", "method": {"name": "r²SCAN", "program": "dft", "known_error": "In our tests on 21 metals, its reflectance near 633 nm missed the measured one by 4 percentage points in the median, but by 19 to 28 in copper, TiN and AuAl₂, and in an earlier test by 38 in VN."}, "notes": ["The spectrum is that of independent particles, without local fields or spin–orbit coupling. The free electrons' damping isn't calculated, but taken as 0.1 eV. The transitions between bands are smeared by 0.1 eV, and their lifetimes, which would smooth peaks and dips, are left out.", "A reflectance is a flat surface's at normal incidence, and the colour is that of its mirror reflection in daylight. They and ε are means over polarisations. The film is free-standing and has that mean ε, and the sunlight is AM1.5G. The sphere is far smaller than the wavelength, and a value for a range is a mean over photon energy.", "The lowest plasmon is taken as the first energy at which ε₁ rises through zero with an ε₂ under 2, or under 5 if that zero is sharp. The strongest peak of energy loss can lie far higher. Over 8 eV ε₁ often grazes zero, so the plasmon can be many eV wide, and another zero could have counted. Its energy hasn't been tested against measurement."], "values": {"unscreened_plasma_energy_of_free_electrons_eV": 3.06, "least_unscreened_plasma_energy_over_polarisations_eV": 2.28, "polarisation_of_plasmon_and_onset": "across c", "lowest_plasmon_eV": 12.93, "interband_onset_eV": null, "reflectance_percent": {"450 nm": 47, "550 nm": 47, "633 nm": 50, "650 nm": 50}, "permittivity_at_633_nm": {"ε1": -0.54, "ε2": 15}, "interband_ε2": {"0.5 eV": 78, "0.75 eV": 24, "1 eV": 18, "1.25 eV": 19, "1.5 eV": 18, "2 eV": 14, "3 eV": 10, "5 eV": 6.1}, "plasmonic_quality_−ε1/ε2_at_633_nm": 0.04, "colour_CIELAB": {"L*": 75, "a*": 2, "b*": 0, "C*": 2}, "sunlight_absorbed_by_an_opaque_piece_percent": 46, "daylight_through_a_10_nm_film_percent": 32, "width_of_hyperbolic_range_eV": 0.0, "absorption_of_a_small_sphere_in_water_um2_per_um3": {"400 to 700 nm": 20, "700 to 1350 nm": 7.5}, "mean_interband_ε2_from_800_to_2500_nm": 25}, "structure": {"cell": {"a": 3.334, "c": 18.553}, "sites": [["Y", "1a", 0, 0, 0], ["Sc", "1d", 0.5, 0.5, 0.5], ["Sc", "2h", 0.5, 0.5, 0.141], ["Sc", "2h", 0.5, 0.5, 0.3207], ["Zn", "2g", 0, 0, 0.2314], ["Zn", "2g", 0, 0, 0.4089]], "relaxed_in": "r²SCAN", "starting_structure": "a calculated one from the Alexandria database"}, "ground_state": {"method": "r²SCAN", "program": "dft", "energy_above_hull_meV_per_atom": 35, "magnetic_order": "none"}, "notes_on_the_results": {"notes": ["The free electrons' plasma energy is 3.06 eV (3.4 across c and 2.3 along c). The plasmon is given for light polarised across c, where the crystal conducts best. That polarisation's ε₁ first rises through zero at 1.11 eV, but with an ε₂ of 16 that is too damped to count as a plasmon. The lowest zero that is sharp, or has little loss, is the plasmon at 12.93 eV.", "Up to 8 eV, the mean ε₂ of the transitions between bands has a local peak of 9.5 at 6.1 eV. For light polarised across c, the ε₂ of the transitions between bands is already over 1 at 0.3 eV, the lowest energy that is looked at, so no onset is given. A clear window, in which it stays under 1 just above the plasmon, is looked for only where the plasmon lies under 5 eV.", "At 633 nm, by axis, ε is 1.2 + 15i across c and −4.0 + 14i along c. Depending on the polarisation, it reflects 48% across c and 54% along c, a contrast of 7 points by the unrounded values.", "The absorption of a small sphere of it in water has no strong, clear peak between 0.5 and 5 eV, but rises to 64 μm² per μm³ by 5 eV. The sphere's plasmon needs ε₁ near −3.5 and a small ε₂.", "From 1.71 eV to 2.44 eV, ε₁ is negative for one polarisation and positive for another, and that is the widest of several such stretches. But to count as hyperbolic it has to be larger in size than ε₂ in both, and no such range is 0.05 eV wide. Within that stretch it comes nearest at 2.24 eV, where ε is 1.7 + 15i across c and −1.6 + 11i along c."]}, "run_times": {"this_property": ["r²SCAN single point with independent-particle optics (10 atoms, 324 k-points, 162-point k-mesh for the optics, 150 bands, k·p interpolation between the k-points): 99 s on 4 vCPUs (AMD EPYC)."]}}